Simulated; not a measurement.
{"series": "CoH(tmeda)Cl* (tmeda is tetramethylethylenediamine, C6H16N2), on the clean faces of conductors", "what_changes": "the face", "about": "These values are gathered from the members' own records, and the series may have further members that aren't given here. A pair of members is compared in the methods that have both. The methods disagree on it if two put it in opposite orders, each by more than any stated margin, and it's otherwise too close to tell if one is within that margin. Signs are counted likewise. A percentage is null where the mean size is within the margin. Agreement between methods doesn't show that they're right.", "quantities": [{"quantity": "the energy of Co(solid) + 6 CH4(g) + 2 NH3(g) + HCl(g) → CoH(tmeda)Cl* + 7 H2(g), in eV", "methods_and_checks": ["Plane-wave PAW DFT. rev-vdW-DF2 made the structures and vibrations, from starts that learned potentials proposed, and r²SCAN+rVV10, optB88-vdW and RPBE are single points on those structures. optB88-vdW is close kin to rev-vdW-DF2, so their agreement shows little, and RPBE has no dispersion, so it binds large fragments too weakly. A star marks what is adsorbed. Each fragment is alone in its cell on a clean face, where a film that grows is crowded and rough. Energies are electronic, with no zero-point energy unless they say so. Against 9 binding energies of H, O and small molecules on Ru, Rh and Ir, derived from measurements, the mean absolute error was 0.33 eV (29% of the mean size) in rev-vdW-DF2, 0.49 (43%) in r²SCAN+rVV10, 0.33 (29%) in optB88-vdW and 0.29 (25%) in RPBE. In rev-vdW-DF2, all of them were too strong. RPBE's error is mostly that of NH₃ and two alkanes, which it binds too weakly or not at all. In rev-vdW-DF2, 7 differences between them of over 0.2 eV (0.61 on average) were 25% off, and 100% had the right sign. So rev-vdW-DF2 missed our pass mark (0.2 eV and 25%, with differences under 50% off and 85% right in sign). Trends between faces are barely tested. No measured case had a halogen, a precursor or a large ligand, or was on Mo or a compound. In all 26 whole reactions that were checked against tabulated enthalpies (of metal halides, carbonyls and RuO₄), all four methods put the way from the gaseous precursor to the film too far uphill, by a mean 1.6 to 1.9 eV a molecule (47% to 57% of the mean size). Their spread doesn't show this error, and how it's shared among the steps is unknown."], "members": [{"member": "Co(0001)", "note": "In DFT 2 of its 4 starts didn't stay whole, and the lowest of those became CoH(tmeda)* + Cl*, so this minimum may be a high and short-lived one, whose energy is no guide to how strongly the face binds it.", "rev-vdW-DF2": 2.84, "r²SCAN+rVV10": 2.84, "optB88-vdW": 2.62, "RPBE": 6.39}, {"member": "CoAl(110)", "note": "It has a moment, but r²SCAN+rVV10 would make the whole slab a magnet. So that method ran without spin, and its energy includes rev-vdW-DF2's change with spin, of -0.41 eV. It had the program's warning on its electronic state: unconfirmed state. The solid metal has r²SCAN+rVV10's own change with spin, which is larger than rev-vdW-DF2's. So no energy against it is given in that method where the surface takes rev-vdW-DF2's. In DFT 2 of its 5 starts didn't stay whole, and the lowest of those became CoH(tmeda)* + Cl*, so this minimum may be a high and short-lived one, whose energy is no guide to how strongly the face binds it.", "rev-vdW-DF2": 2.94, "optB88-vdW": 2.73, "RPBE": 6.08}], "agreement": {"margin": 0.05, "all methods but RPBE": {"on_each_member's_sign": {"agree": 2, "disagree": 0}, "on_each_pair's_order": {"agree": 1, "disagree": 0}}, "all methods": {"on_each_member's_sign": {"agree": 2, "disagree": 0}, "on_each_pair's_order": {"agree": 0, "disagree": 1}}, "optB88-vdW against rev-vdW-DF2": {"on_each_member's_sign": {"agree": 2, "disagree": 0}, "on_each_pair's_order": {"agree": 1, "disagree": 0}, "mean_difference": -0.215, "mean_absolute_difference_as_percent_of_the_mean_size": 7.4, "mean_absolute_difference_in_changes_between_members_as_percent_of_their_mean_size": 10.0}, "RPBE against rev-vdW-DF2": {"on_each_member's_sign": {"agree": 2, "disagree": 0}, "on_each_pair's_order": {"agree": 0, "disagree": 1}, "mean_difference": 3.34, "mean_absolute_difference_as_percent_of_the_mean_size": 115.7, "mean_absolute_difference_in_changes_between_members_as_percent_of_their_mean_size": 410.0}}}]}